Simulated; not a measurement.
{"formula": "LuFeO3", "space_group": "Pnma", "property": "band gap", "method": {"name": "HSE06, without phonons or spin–orbit coupling", "program": "dft", "known_error": "In our tests on 44 magnetic insulators of 3d metals, HSE06 missed the measured gap, mostly an edge of absorption, by 0.7 eV on average, and was usually too wide."}, "notes": ["Excitations within a partly filled d shell can absorb light far below this gap.", "Coordinates of k are in the reciprocal axes of the conventional cell.", "The remaining notes are on the crystal's structure and ground state.", "r²SCAN+U can choose the wrong magnetic order, or give one to a crystal that really has none."], "values": {"band_gap_eV": 3.7, "gap_type": "direct", "valence_top_at": "zone-boundary point k = (0, 0.5, 0.5)", "conduction_bottom_at": "zone-boundary point k = (0, 0.5, 0.5)", "least_direct_gap_eV": 3.7, "sizes_of_the_largest_moments_within_atomic_spheres_μB": {"Fe": 3.98}}, "measured": ["The measured optical gap is 2.06 eV, taking the gap as direct, at an unstated temperature, from a Tauc plot of absorbance, on a powder, taken here to be of the form with space group Pnma (Wang et al., Molecules, 2023).", "A measured optical gap includes the effect of vibrations, which usually narrow it, by as much as 1 eV in the widest gaps. The exciton's binding lowers it too, and only some calculations include that. It can lie above a calculated one where the gap is indirect or forbidden, or where it is read from a Tauc plot, which depends on the kind of transition that is assumed.", "Measured: band gap 2.06 eV (orthorhombic perovskite, powder, UV-vis absorbance).", "Measured: optical gap 2.06 eV (orthorhombic perovskite, powder, direct-transition Tauc fit, UV-vis absorbance).", "Measured on LuFeO3 (P63cm): ordered moment 2.84 μB (for Fe, at 6 K, by neutron diffraction, on a bulk sol-gel sample).", "Measured on LuFeO3 (P63cm): ordered moment 2.84 μB (for Fe, 6 K, neutron diffraction)."], "structure": {"cell": {"a": 5.553, "b": 7.588, "c": 5.204}, "sites": [["Lu", "4c", 0.0717, 0.25, 0.478], ["Fe", "4a", 0, 0, 0], ["O", "4c", 0.4519, 0.25, 0.6244], ["O", "8d", 0.1933, 0.5633, 0.6896]], "relaxed_in": "r²SCAN+U (U = 2.5 eV on Fe)", "starting_structure": "a measured one from the Crystallography Open Database"}, "ground_state": {"method": "r²SCAN+U", "program": "dft", "energy_above_hull_meV_per_atom": 0, "band_gap_eV": 2.74, "magnetic_order": "antiferromagnetic"}, "run_times": {"this_property": ["HSE06 single point with band energies (20 atoms, 32 k-points, bands at 2 k-points, spin-polarised): 68 s on 16 vCPUs (AMD EPYC)."]}}